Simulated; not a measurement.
{"formula": "La2Pd4Ga5", "space_group": "Fmmm", "property": "relaxed structure and formation energy", "method": {"name": "r²SCAN", "program": "dft", "known_error": "On alloys and other crystals with few anions or none in our tests, it missed measured formation enthalpies by 0.05 eV per atom and volumes by 1.5% on average. Its competing phases and elements may have used any of our builds. Put on one zero, their energies agreed within 0.13 meV per atom in nine of ten, but about one magnetic run in fifty ended in another state."}, "notes": ["A learned potential took the relaxation's first steps, and DFT finished it. No distortion of lower symmetry was looked for, except any that an order of spins or orbitals brings, so the crystal may be unstable against one.", "The hull is built from a list of measured and predicted phases of these elements, in the same method. Most of those were relaxed by a learned potential and then loosely by DFT, which in a few left the potential's cell as it was.", "In our tests the cohesive energies of 22 transition metals missed by 0.4 eV per atom on average, and a compound carries its elements' errors in proportion.", "The states at the Fermi level are averaged over about 0.1 eV.", "A label such as Ga1 counts that element's sites, in the structure's order.", "The formation energy is relative to double hcp La, fcc Pd (ferromagnetic in r²SCAN, unlike the real metal; the moments lower that metal by about 10 meV per Pd atom) and α-Ga.", "Our list of phases has no other structure of this formula, so none was compared."], "values": {"formation_energy_eV_per_atom": -0.806, "energy_above_hull_meV_per_atom": 42, "cohesive_energy_eV_per_atom": 4.3, "band_gap_eV": 0.0, "states_at_fermi_level_per_eV_per_atom": 0.34, "unenhanced_sommerfeld_coefficient_mJ_per_K2_per_mol_of_atoms": 0.79, "density_g_per_cm3": 8.25, "volume_Å3_per_atom": 19.25, "magnetic_order": "none", "dimensions_of_bonding": 3, "is_polar": false, "nearest_neighbours_Å": {"Pd–Ga": 2.52, "La–Pd": 3.13}, "neighbours": {"La": "6 Pd (4 at 3.13 and 2 at 3.23 Å) and 10 Ga (4 at 3.36, 4 at 3.46 and 2 at 3.47 Å)", "Pd": "5 Ga (2 at 2.52, 1 at 2.61 and 2 at 2.69 Å), 1 Pd at 2.99 Å and 3 La (2 at 3.13 and 1 at 3.23 Å)", "Ga1": "4 Pd at 2.61 Å, 4 Ga at 2.74 Å and 4 La at 3.47 Å [icosahedron]", "Ga2": "4 Pd at 2.69 Å, 4 Ga (2 at 2.74 and 2 at 2.75 Å) and 4 La at 3.46 Å [icosahedron]", "Ga3": "4 Pd at 2.52 Å, 2 Ga at 2.75 Å and 4 La at 3.36 Å"}, "lowest_mixture_of_other_formulas": [{"formula": "La2Pd3Ga5", "space_group": "Ibam", "share_of_atoms": 0.606, "formation_energy_eV_per_atom": -0.854, "structure_is_from": "Alexandria"}, {"formula": "LaPd2Ga2", "space_group": "P4/nmm", "share_of_atoms": 0.227, "formation_energy_eV_per_atom": -0.87, "structure_is_from": "the Materials Project"}, {"formula": "LaPd6Ga4", "space_group": "P-6m2", "share_of_atoms": 0.167, "formation_energy_eV_per_atom": -0.795, "structure_is_from": "Alexandria"}], "energy_above_that_mixture_meV_per_atom": 42}, "structure": {"cell": {"a": 5.496, "b": 9.46, "c": 16.294}, "sites": [["La", "8i", 0, 0, 0.3698], ["Pd", "16m", 0, 0.1581, 0.1315], ["Ga", "4a", 0, 0, 0], ["Ga", "8e", 0.25, 0.25, 0], ["Ga", "8f", 0.25, 0.25, 0.25]], "relaxed_in": "r²SCAN", "before_relaxation": {"source": "a guess, made by putting other elements into a known structure and scaling its cell", "space_group": "Fmmm", "cell": {"a": 5.571, "b": 9.652, "c": 16.17}, "sites": [["La", "8i", 0, 0, 0.3707], ["Pd", "16m", 0, 0.1592, 0.1311], ["Ga", "4a", 0, 0, 0], ["Ga", "8e", 0.25, 0.25, 0], ["Ga", "8f", 0.25, 0.25, 0.25]]}}, "notes_on_the_results": {"notes": ["No lower state came from starting with parallel spins."]}, "run_times": {"relaxation_and_ground_state": ["The learned potential PET-MAD, first guess at the structure, which DFT may not use (11 atoms): 10 s on 4 vCPUs (Intel Xeon).", "r²SCAN single point, 5 runs (11 atoms): from 16 s (135 k-points, light settings) to 53 s (396 k-points) on 4 vCPUs (Intel Xeon), summing to 2.5 min.", "r²SCAN relaxation, 2 runs (11 atoms): 19 s (192 k-points, 6 steps) and 21 s (396 k-points, 4 steps) on 16 vCPUs (Intel Xeon).", "r²SCAN single point with band energies (11 atoms, 245 k-points, bands at 200 k-points): 11 s on 16 vCPUs (AMD EPYC).", "Together these used 24 vCPU-minutes."]}}